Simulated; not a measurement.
{"formula": "Ge4Te3Se", "space_group": "R3m", "property": "point defect", "of": {"defect": "Ga on Ge's site", "site": ["Ge", "9b", 0.1575, 0.8425, 0.3335]}, "method": {"name": "DD-RSH-CAM supercell at one k-point, with the atoms held where r²SCAN+rVV10 left them after a search in PBEsol, and corrected for its size", "program": "VASP 6.6.1, with our DFT code for the band gap and the permittivities, and pydefect 0.10.1 for the correction", "known_error": "Seventeen donors' levels were 0.19 eV from measured ones on average, but the six deeper than 0.1 eV were 0.4 off and the worst 1.7."}, "notes": ["Those differ slightly, which adds to the error of any difference between the runs, and can by itself fail a check.", "Charges from +1 to −1 were calculated, in a supercell of 48 atoms whose images lie 10.2 Å apart. There, at one mean-value k-point, away from Γ, VASP relaxed eight defect structures with PBEsol, and then, with r²SCAN+rVV10, the best at each charge that the defect held. A relaxation stops, often at its first step in the second functional, once it is predicted to gain under 4 meV more in the first or 8 meV in the second, and that gain is counted. One that runs out of steps may have up to 50 meV left. The size correction (after Kumagai and Oba) uses a static permittivity of 38 to 106 by axis, from our DFT code's perturbation theory with r²SCAN. That functional gives this crystal a direct gap of only 0.35 eV, so the permittivity is a rough one, from a coarse k-mesh that avoids the points of high symmetry. Of two sites it is on the one that is lowest at a charge of −1, by 0.10 eV in PBEsol. Its other charges were started only there, and on another site its levels may differ.", "Only the nearest neighbours are listed, so longer bonds may be left out.", "The remaining notes are on the crystal's structure and ground state.", "The ground state's two gaps alone don't show whether spin–orbit coupling has inverted the bands."], "caution": "Some of these results are doubtful; see the notes after them.", "structure": {"cell": {"a": 8.236, "c": 10.785}, "sites": [["Ge", "3a", 0, 0, 0], ["Ge", "9b", 0.1575, 0.8425, 0.3335], ["Te", "9b", 0.1664, 0.8336, 0.802], ["Se", "3a", 0, 0, 0.4559]], "relaxed_in": "r²SCAN+rVV10", "starting_structure": "an ordered model of a disordered alloy, made by putting other elements into a structure from the Materials Project or the Crystallography Open Database and relaxing it with the learned potential PET-OMat"}, "values": {"host_band_gap_eV": 0.35, "stable_charges": null, "transition_levels": [{"charges": "+1/-1", "above_valence_band_eV": null, "below_conduction_band_eV": null}]}, "ground_state": {"method": "r²SCAN+rVV10", "program": "our DFT code", "energy_above_hull_meV_per_atom": 47, "magnetic_order": "none"}, "notes_on_the_results": {"notes": ["VASP then ran DD-RSH-CAM on three of the defect's structures and on the perfect cell, with the atoms held. Those are the states that were stable in r²SCAN or might become so, and the hybrid hasn't tested any other charge. The valence-band top is the perfect cell's highest level, moved by r²SCAN's step from its k-point to the true top, and the gap of 0.3 eV is DD-RSH-CAM's by our DFT code. These values leave out spin–orbit coupling, which narrows the ground state's gap by 0.06 eV. DD-RSH-CAM's share of exact exchange falls from 100% at short range to 3% at long range, which is the inverse of the crystal's electronic permittivity, and is half way between at 0.4 Å.", "A carrier that is widely spread in r²SCAN isn't shown to be localised in the hybrid. In so small a cell its exchange with itself and the size correction then make its level too deep, so that isn't settled.", "As the Fermi level rises through the gap, the defect's charge seems to go from +1 to −1. (+1/−1) isn't settled, and came out 0.22 eV above the valence-band top and 0.13 eV below the conduction-band bottom. It takes more than one electron at once, but there the charge 0 lies 0.03 eV higher, so near that a negative U isn't shown.", "Counting from the valence-band top, the study from r²SCAN+rVV10's energies, in HSE06's gap of 0.5 eV, has (+1/−1) at 0.15 eV. That puts (+1/−1) 0.33 eV below HSE06's conduction-band bottom. Not all of that study's levels are settled.", "At a charge of −1, it has 1 Se at 2.73 Å and 4 Te at 2.84 to 3.14 Å, where Ge had 1 Se at 2.61 Å and 4 Te at 2.84 to 3.15 Å. At a charge of +1, it has 1 Se at 2.50 Å and 3 Te at 2.70 to 2.81 Å, where Ge had 1 Se at 2.61 Å and 4 Te at 2.84 to 3.15 Å, and lies 0.4 Å off the site.", "The remaining notes are on the crystal's structure and ground state.", "In r²SCAN+rVV10, a gap as narrow as this crystal's is often half the real one, or less."]}, "run_times": {"this_property": ["Our DFT code, r²SCAN DFPT permittivity and Born charges with their ground state (8 atoms, 196 k-points, 2,000-point k-mesh for the density and further k-points of its own for the field's response): 3.4 min on 16 vCPUs (AMD EPYC).", "Our DFT code, RPA@r²SCAN dielectric matrix at one q-point with its ground state (8 atoms, 4 k-points, 881 empty bands, 150 eV screening cutoff): 13 s on 16 vCPUs (Intel Xeon).", "Our DFT code, DD-RSH-CAM single point (8 atoms, 80 k-points): 55 s on 16 vCPUs (AMD EPYC).", "Our DFT code, DD-RSH-CAM's screened stand-in single point with band energies (8 atoms, 80 k-points, bands at 4 k-points): 70 s on 16 vCPUs (AMD EPYC).", "Our DFT code, r²SCAN single point, 2 runs (8 atoms): 6 s (54 k-points) and 7 s (196 k-points) on 4 vCPUs (AMD EPYC).", "Our DFT code, r²SCAN single point with band energies, 4 runs (8 atoms, 108 k-points): from 9 s (bands at 28 k-points) to 20 s (bands at 101 k-points) on 4 vCPUs (AMD EPYC), summing to 49 s.", "Our DFT code, HSE06 single point with band energies (8 atoms, 80 k-points, bands at 3 k-points): 69 s on 16 vCPUs (AMD EPYC).", "Our DFT code, r²SCAN DFPT permittivity and Born charges with their ground state (8 atoms, 50 k-points): 2.4 min on 4 vCPUs (AMD EPYC).", "Our DFT code, r²SCAN DFPT Γ-point phonons with their ground state (8 atoms, 50 k-points): 22 s on 16 vCPUs (AMD EPYC).", "pydefect, finite-size charge corrections, 9 runs: 2 to 3 s each on 4 vCPUs, summing to 20 s.", "Its runs, timed or not, include those on the perfect crystal, and the semilocal search for the defect's structures."]}}